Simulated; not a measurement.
{"formula": "Cu13Al3", "space_group": "Amm2", "property": "optical response and colour of a metal", "method": {"name": "r²SCAN", "program": "dft", "known_error": "In our tests on 21 metals, its reflectance near 633 nm missed the measured one by 4 percentage points in the median, but by 19 to 28 in copper, TiN and AuAl₂, and in an earlier test by 38 in VN."}, "notes": ["The spectrum is that of independent particles, without local fields or spin–orbit coupling. The free electrons' damping isn't calculated, but taken as 0.1 eV. The transitions between bands are smeared by 0.1 eV, and their lifetimes, which would smooth peaks and dips, are left out.", "A reflectance is a flat surface's at normal incidence, and the colour is that of its mirror reflection in daylight. They and ε are means over polarisations. The film is free-standing and has that mean ε, and the sunlight is AM1.5G. The sphere is far smaller than the wavelength, and a value for a range is a mean over photon energy.", "r²SCAN puts the filled d bands of Cu too high, so any transitions from them begin too low, in a true metal by some tenths of an eV.", "The lowest plasmon is taken as the first energy at which ε₁ rises through zero with an ε₂ under 2, or under 5 if that zero is sharp. The strongest peak of energy loss can lie far higher. Over 8 eV ε₁ often grazes zero, so the plasmon can be many eV wide, and another zero could have counted. Its energy hasn't been tested against measurement."], "structure": {"cell": {"a": 7.326, "b": 7.141, "c": 7.316}, "sites": [["Cu", "2a", 0, 0, 0.001], ["Cu", "2a", 0, 0, 0.4976], ["Cu", "2b", 0.5, 0, 0], ["Cu", "4c", 0.2495, 0, 0.2437], ["Cu", "4d", 0, 0.245, 0.2486], ["Cu", "4e", 0.5, 0.2433, 0.7432], ["Cu", "8f", 0.2489, 0.2471, 0.4983], ["Al", "2b", 0.5, 0, 0.4806], ["Al", "4c", 0.2419, 0, 0.7549]], "relaxed_in": "r²SCAN", "starting_structure": "a calculated one from the Alexandria database"}, "values": {"unscreened_plasma_energy_of_free_electrons_eV": 7.13, "least_unscreened_plasma_energy_over_polarisations_eV": 6.87, "polarisation_of_plasmon_and_onset": "none, as they are those of the mean ε", "lowest_plasmon_eV": 12.34, "interband_onset_eV": null, "reflectance_percent": {"450 nm": 52, "550 nm": 57, "633 nm": 84, "650 nm": 86}, "permittivity_at_633_nm": {"ε1": -12, "ε2": 4.4}, "interband_ε2": {"0.5 eV": 101, "0.75 eV": 32, "1 eV": 15, "1.25 eV": 8.0, "1.5 eV": 5.2, "2 eV": 4.0, "3 eV": 10, "5 eV": 6.6}, "plasmonic_quality_−ε1/ε2_at_633_nm": 2.8, "colour_CIELAB": {"L*": 83, "a*": 13, "b*": 10, "C*": 16}, "sunlight_absorbed_by_an_opaque_piece_percent": 20, "daylight_through_a_10_nm_film_percent": 46, "width_of_hyperbolic_range_eV": 0.0, "absorption_of_a_small_sphere_in_water_um2_per_um3": {"400 to 700 nm": 25, "700 to 1350 nm": 1.1}, "mean_interband_ε2_from_800_to_2500_nm": 24}, "ground_state": {"method": "r²SCAN", "program": "dft", "energy_above_hull_meV_per_atom": 29, "magnetic_order": "none"}, "notes_on_the_results": {"notes": ["The DFT code found the electrons' ground state again for the spectrum, with its own PAW datasets, at the structure that an earlier build had relaxed. The spectrum's ε₁ includes, at each photon energy, the part from the empty bands above those that are summed, and from the atoms' cores where their datasets allow that.", "The free electrons' plasma energy is 7.13 eV (7.5 along a, 7.0 along b and 6.9 along c). With the transitions between bands, the lowest plasmon lies at 12.34 eV, where the mean ε₁ rises through zero and ε₂, with the free electrons' part, is 1.6.", "Up to 8 eV, the mean ε₂ of the transitions between bands has local peaks of 10 at 2.9 eV and 6.7 at 5.0 eV. It is already over 1 at 0.3 eV, the lowest energy that is looked at, so no onset is given. A clear window, in which it stays under 1 just above the plasmon, is looked for only where the plasmon lies under 5 eV.", "Between 0.5 and 5 eV, a small sphere of it in water absorbs with its most prominent peak at 4.44 eV, where its cross-section for each volume is 82 μm² per μm³ and ε is −2.0 + 5.2i. The sphere's plasmon needs ε₁ near −3.5 and a small ε₂."]}, "run_times": {"this_property": ["r²SCAN single point with independent-particle optics (16 atoms, 300 k-points, 64 empty bands, k·p interpolation between 150 of the k-points): 95 s on 16 vCPUs (Intel Xeon)."]}}